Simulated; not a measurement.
{"formula": "BaPd3", "space_group": "R-3m", "property": "magnetocrystalline anisotropy and orbital moments", "method": {"name": "r²SCAN with spin–orbit coupling, in the projected form, by second variation, summed by tetrahedra, without the spins' canting", "program": "dft", "known_error": "On 20 ferromagnetic metals in our tests, given their measured structures and orders, it had the measured easy direction for 16 and the anisotropy constant within a factor of two for 10, but another order can reverse its sign. r²SCAN has no unique form for spins that can tilt. On 60 random magnets with small cells, in the DFT code but with smearing, older PAW data and coarser k-meshes, the spin–orbit part in its multicollinear form, which we trust less, differed from the projected form's by a median of 21%, and had the other sign for 6."}, "notes": ["The anisotropy is for 0 K, and includes the dipolar energy. We haven't tested the orbital moments against measurements.", "An element's sites are numbered as they come in the structure."], "caution": "The crystal's structure or ground state is in some doubt; see the notes after the results.", "values": {"anisotropy_constant_MJ_per_m3": 0.12, "anisotropy_energy_meV_per_magnetic_atom": 0.02, "easy_axis": "c", "direction_is_clear_of_the_k_point_error": true, "orbital_moments_μB": {"spins along c": {"Pd1": 0.009, "Pd2": 0.014, "Pd3": 0.01}, "spins along a": {"Pd1": 0.012, "Pd2": 0.016, "Pd3": 0.014}}}, "structure": {"cell": {"a": 5.586, "c": 27.155}, "sites": [["Ba", "3a", 0, 0, 0], ["Ba", "6c", 0, 0, 0.1393], ["Pd", "3b", 0, 0, 0.5], ["Pd", "6c", 0, 0, 0.3323], ["Pd", "18h", 0.1665, 0.8335, 0.2514]], "relaxed_in": "r²SCAN", "starting_structure": "a calculated one from the Open Quantum Materials Database"}, "ground_state": {"method": "r²SCAN", "program": "dft", "energy_above_hull_meV_per_atom": 0, "magnetic_order": "ferromagnetic", "kind_of_order_is_decided_in_this_method": false}, "notes_on_the_results": {"notes": ["Spin–orbit coupling is added to the collinear state by second variation. In r²SCAN the spin moments within atomic spheres are Pd1 0.08, Pd2 0.12, Pd3 0.10 μB.", "The easy axis is c. Spins at right angles to it, along a, cost 0.0205 meV per magnetic atom more, so K = 0.121 MJ/m³, to within about 0.038 from the k-points and how they are summed.", "In meV per magnetic atom, the energy along a less that along c is made of +0.0077 from spin–orbit coupling in second variation with smearing, +0.0128 from removing the smearing and +0.0000 from the dipolar fields between the atoms (without a sample's shape). Half the change in each element's spin–orbit energy is Ba −0.0001, Pd +0.0059. That splits what two elements cause together equally between them, and would add up to the first part if second order were exact. The shares leave out what removing the smearing adds, so they are at best a rough guide to which element causes the anisotropy.", "Orbital moments are means over a site's atoms, projected on orthogonalised (Löwdin) atomic orbitals, in second variation, and positive where parallel to the atom's spin.", "The dipolar part is summed over the spin density of the run without spin–orbit coupling. It leaves out each atom's field on itself, taking an atom to be all the points that lie nearest to it.", "In its projected form, r²SCAN sees the spin density only along the direction that is being tested, so a tilt of the spins away from that direction has no exchange field. Symmetry lets the spins cant when they lie along some of these directions. The projected form leaves out the energy of that canting, which can exceed the whole anisotropy, and reverse its sign.", "The finest k-mesh has 1,568 points. The directions' energies are summed on it by tetrahedra, which have no smearing but converge more slowly with the k-mesh. The density, the spin and orbital moments and the elements' shares have a Gaussian smearing of 0.1 eV. The PAW data and the cutoff, of 429 eV, are the defaults of the DFT code.", "The remaining notes are on the crystal's structure and ground state.", "The magnetic order is undecided, since the lowest states are too close to rank with confidence. DFT often gives a metal weak moments that the real one lacks, so this one's may not be real."]}, "run_times": {"this_property": ["r²SCAN single point (12 atoms, 196 k-points, spin-polarised): 15 s on 8 vCPUs (Intel Xeon).", "NumPy and SciPy, dipolar sum over the spin density: 6 s on 8 vCPUs (Intel Xeon).", "r²SCAN single point with force-theorem magnetic anisotropy, continued from the converged state (12 atoms, 196 k-points, 1,568-point k-mesh for the non-self-consistent bands, spin-polarised): 2.3 min on 8 vCPUs (Intel Xeon).", "Together these used 21 vCPU-minutes."]}}